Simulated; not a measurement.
{"formula": "CsSrVS4", "space_group": "P2_1/m", "property": "orbital make-up of the electronic states", "method": {"name": "r²SCAN+rVV10, with Löwdin's projections of the states", "program": "our DFT code", "known_error": "In our tests on 61 crystals, our DFT code and VASP agreed within 0.05 eV on a centre and 1 point on a share nine times in ten, but another choice of orbitals often changes a share by 10 to 60% of itself, and typically moves a centre by 0.1 eV, or by 0.3 for an early metal's d and 0.7 for a metal's p."}, "notes": ["Our DFT code projects the states on free atoms' orbitals, made orthogonal by Löwdin's method, and our own script averages over energy, so counts and shares are approximate.", "A shell's centre is the mean energy of the middle 80% of its filled states, over all its element's atoms, and its marks are the means around their 10% and 90% points. Its count includes its share of the bonds, so a formally empty shell has one too.", "Energies are from the valence-band top, and states are counted down to −17 eV. A shell may have gaps between its marks, so its centre is a mean and needn't be a level. Weight in a distant band can pull a mark far out, and the centre too.", "The shares of the highest filled and the lowest empty state are means over any states that are degenerate with them. Those within 0.3 eV can differ, since a flatter band nearby can outweigh that state.", "The rest of the states lies in shells that aren't named, such as most elements' outer s, or in no orbital, as between the atoms. Most metals' empty p shells aren't projected on, so their neighbours' counts and shares take in part of that weight.", "The empty d shell of Sr is projected on for the shares, and not for the counts.", "The empty d shell of Cs isn't projected on, so the other atoms' shares take in part of that weight.", "The d shell of Sr is wide enough to take in part of the neighbours' states, so its weight in the filled states can be too high.", "These states are calculated without spin–orbit coupling, which would split Cs 5p.", "The remaining notes are on the crystal's structure and ground state.", "The gap in r²SCAN+rVV10 is typically 20 to 30% too narrow, by our tests."], "structure": {"cell": {"a": 6.498, "b": 6.782, "c": 9.597, "beta": 109.87}, "sites": [["Cs", "2e", 0.1899, 0.25, 0.4213], ["Sr", "2e", 0.2764, 0.25, 0.966], ["V", "2e", 0.6842, 0.25, 0.8131], ["S", "2e", 0.8694, 0.25, 0.0455], ["S", "2e", 0.8922, 0.25, 0.6823], ["S", "4f", 0.5273, 0.4981, 0.2336]], "relaxed_in": "r²SCAN+rVV10", "starting_structure": "a calculated one from the Alexandria database"}, "values": {"filled_shells": {"Cs 5p": {"electrons_per_atom": 6.0, "centre_eV": -7.34, "lower_mark_eV": -7.4, "upper_mark_eV": -7.1}, "V 3d": {"electrons_per_atom": 3.8, "centre_eV": -2.34, "lower_mark_eV": null, "upper_mark_eV": -1.8}, "S 3p": {"electrons_per_atom": 4.8, "centre_eV": -1.81, "lower_mark_eV": -3.0, "upper_mark_eV": -0.5}}, "shares_within_0.3_eV_of_the_valence_band_top_percent": {"S 3p": 95, "Sr 4d": 2, "V 3d": 1, "the rest": 2}, "shares_within_0.3_eV_of_the_conduction_band_bottom_percent": {"V 3d": 68, "S 3p": 22, "Sr 4d": 3, "the rest": 6}, "shares_of_the_highest_filled_state_percent": {"S 3p": 96, "Sr 4d": 2, "V 3d": 1, "the rest": 1}, "shares_of_the_lowest_empty_state_percent": {"V 3d": 72, "S 3p": 17, "Sr 4d": 4, "the rest": 7}}, "ground_state": {"method": "r²SCAN+rVV10", "program": "our DFT code", "energy_above_hull_meV_per_atom": 0, "magnetic_order": "none"}, "notes_on_the_results": {"notes": ["Part of V 3d lies far down, among the s bands, which pull its lower mark down to −5.5 eV, so that isn't given as a value.", "The highest energy at which Cs 5p holds most of the states is −7.18 eV, and the next band begins 3.80 eV above that."]}, "run_times": {"this_property": ["Our DFT code, r²SCAN+rVV10 single point with density of states, 2 runs (14 atoms, 48 k-points, 432-point k-mesh for the density of states): 26 to 35 s each on 16 vCPUs (AMD EPYC).", "Of these, the runs added for the analysis of the shells (methods run: r²SCAN+rVV10) used 9.3 vCPU-minutes.", "Of these, the runs added for the analysis of the band edges (methods run: r²SCAN+rVV10) used 6.9 vCPU-minutes.", "A calculation may also rest on runs that weren't added for it."]}}